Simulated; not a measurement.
{"material": "amorphous Ni₅₀B₂₅W₁₇Ta₈", "nominal_atomic_percent": {"B": 25.0, "Ni": 50.0, "Ta": 8.0, "W": 17.0}, "how_its_cells_were_made": "The learned potential PET-MAD-S 1.6 cooled 6 melts of about 100 atoms (starting temperature 4200 to 4500 K) at 120 K/ps, with its pressure corrected to DFT's, to 45% of their starting temperature, and then to 300 K in a few ps. VASP, in r²SCAN at one k-point, without spin, then relaxed each glass's atoms and volume at 0 K. So fast a quench leaves more disorder than a real glass has, and the composition may really crystallise or unmix.", "cell": "Number 4 of 6. One cell's values scatter about the glass's.", "atoms_in_the_cell": {"B": 26, "Ni": 51, "Ta": 8, "W": 17}, "structure": {"method": "A learned potential's quench, relaxed in r²SCAN by VASP.", "cubic_cell_side_angstrom": 10.323, "positions_angstrom": {"B": [[6.85, 7.42, 2.93], [6.64, 0.04, 0.41], [4.65, 2.3, 2.94], [2.05, 0.79, 3.24], [8.66, 8.3, 2.72], [4.16, 8.16, 4.73], [8.67, 2.13, 6.75], [9.34, 5.2, 3.42], [1.8, 7.89, 8.1], [0.87, 6.62, 8.91], [3.92, 3.82, 5.65], [0.02, 9.89, 5.22], [1.62, 6.43, 5.15], [8.35, 8.79, 8.31], [4.97, 1.37, 9.9], [1.45, 7.08, 1.95], [4.78, 7.2, 0.77], [6.24, 5.26, 8.15], [2.9, 0.94, 5.02], [7.38, 1.35, 7.61], [5.01, 7.79, 9.39], [6.42, 3.44, 2.23], [8.41, 3.29, 9.91], [1.69, 3.91, 7.47], [0.22, 4.01, 2.19], [3.43, 4.9, 0.18]], "Ni": [[0.06, 7.6, 3.62], [2.81, 2.26, 6.67], [3.61, 8.7, 8.32], [3.8, 4.58, 7.57], [0.99, 1.43, 4.86], [10.2, 3.55, 4.11], [8.8, 4.03, 6.01], [4.46, 3.66, 1.51], [5.05, 5.73, 9.69], [6.14, 5.61, 1.87], [7.48, 3.62, 8.07], [6.85, 7.31, 8.64], [3.53, 5.75, 5.3], [1.81, 9.53, 4.49], [2.22, 9.88, 9.86], [8.51, 6.45, 2.09], [6.09, 8.54, 4.62], [5.68, 1.51, 1.41], [10.11, 8.2, 1.11], [1.24, 5.45, 3.24], [7.46, 8.37, 6.6], [2.06, 3.8, 1.28], [4.84, 8.07, 2.56], [5.43, 6.39, 4.15], [6.56, 1.88, 3.59], [6.42, 3.66, 0.22], [4.71, 2.04, 5.13], [9.25, 7.22, 9.16], [1.98, 4.77, 9.28], [8.58, 9.11, 4.65], [2.63, 7.92, 6.2], [4.98, 4.09, 3.83], [1.81, 4.11, 5.47], [9.07, 10.31, 6.77], [2.81, 2.69, 3.62], [8.13, 5.96, 7.23], [0.29, 2.52, 6.8], [6.98, 2.63, 5.82], [0.63, 2.03, 2.47], [8.46, 9.75, 10.3], [3.7, 0.77, 8.52], [10.29, 3.15, 0.33], [7.55, 4.12, 3.85], [1.6, 5.93, 7.13], [6.94, 1.66, 9.54], [0.32, 0.56, 0.65], [3.86, 3.13, 9.63], [2.59, 7.48, 3.75], [10.16, 5.68, 5.31], [8.52, 4.12, 1.7], [9.95, 10.05, 2.92]], "Ta": [[1.6, 2.11, 9.08], [8.87, 1.51, 4.43], [5.12, 7.17, 6.85], [6.98, 9.89, 2.67], [5.19, 2.46, 7.62], [3.57, 5.76, 2.34], [10.11, 7.85, 6.63], [8.42, 1.65, 1.39]], "W": [[2.63, 7.24, 10.31], [7.89, 6.58, 4.74], [9.33, 1.54, 8.82], [3.05, 1.38, 1.21], [4.28, 0.13, 3.4], [0.23, 5.73, 0.63], [7.83, 5.48, 10.01], [4.26, 9.97, 6.2], [6.88, 7.97, 0.72], [6.67, 0.29, 5.7], [0.15, 9.44, 8.95], [2.0, 9.23, 1.89], [4.53, 9.53, 0.46], [9.92, 4.6, 8.38], [1.64, 10.22, 7.01], [6.14, 9.82, 8.54], [6.13, 4.82, 6.0]]}}, "density": {"method": "The volume that VASP's r²SCAN gave after the learned potential's quench.", "known_error": "Against 31 measured amorphous metals it was 3% high on average, and its root-mean-square error in a change was 9%.", "g_per_cm3": 11.8}, "resistivity": {"method": "Calculated by the Kubo–Greenwood formula, in r²SCAN without spin, by our plane-wave PAW DFT code, at 500 eV on a shifted 3×3×3 mesh. The formula's delta function is broadened to a half-width of 0.1 eV at 1/e of its height. The conductivity is averaged over the axes. The structure is VASP's relaxed one, with no thermal motion, so the temperature enters only by the Fermi function. Spin–orbit coupling, localisation beyond the cell, and a real sample's impurities, voids and surfaces are left out.", "known_error": "It narrowly missed our bar on 93 measured amorphous metals with under 40% of Mn, Fe and Co. It was about 10% low on average, and the root-mean-square error of the logarithm was 26% (32% among films), against 53% for one constant. By a split made afterwards, the 71 that are based on transition metals give 21% against 28%, with 83% of clearly different pairs in the right order, where our bar is 85%. All ten that measure over 300 µΩ cm came out at 0.4 to 0.7 of that. Only one of the 93 held nitrogen, and none was a boride or phosphide of an early transition metal.", "at_300_k_microohm_cm": 172.0, "at_other_broadenings_microohm_cm": {"0.05 eV": 179.0, "0.2 eV": 164.0, "0.4 eV": 161.0}, "notes_on_the_results": {"cautions": ["Among the checked alloys that were calculated at 100 to 200 µΩ cm, one constant did as well as this method (22%), so a small difference from another such alloy may not be real."]}}, "density_of_states": {"method": "Our sums over the same levels, in r²SCAN without spin, by our plane-wave PAW DFT code, each broadened by exp(−x²/s²) with s = 0.15 eV, and counting both spins.", "known_error": "It wasn't checked against measurements. A measured Sommerfeld coefficient is larger than the bare one, by the electrons' coupling to vibrations and spins.", "at_the_fermi_level_per_ev_and_atom": 0.57}, "run_times": ["r²SCAN ground state and Kubo–Greenwood sums in our DFT code (102 atoms): 200 s on 16 vCPUs (AMD EPYC)."]}